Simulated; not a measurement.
{"formula": "SrNbO2N", "space_group": "Ima2", "property": "phonon spectrum", "method": {"name": "harmonic phonons by finite displacements in r²SCAN", "program": "Our DFT code for the forces and phonopy 4.13 for the interpolation, with our own scripts for the force constants and sums", "known_error": "In our tests of r²SCAN, 11 of 136 crystals with a measured structure had an imaginary mode, and in 7 crystals whose lowest mode was at 20i to 73i cm⁻¹, VASP's lay within 9 cm⁻¹ of it."}, "notes": ["The force constants are from frozen waves at 5 distinct wavevectors, on a superlattice that is at least 11 Å across.", "The LO–TO splitting is from Born charges and ε∞ found by perturbation theory in our DFT code with r²SCAN.", "The optical frequencies at Γ are without the shift of the longitudinal modes.", "The zone's boundary is listed only where a wave doubles the cell.", "The dispersion's lines are in the reciprocal axes of the conventional cell, and run from Γ up to the wave that doubles the primitive cell. A point with * is interpolated, which is least sure for the lowest branches, and can make a real mode imaginary. At ζ = 0 the longitudinal modes have their shift for that direction.", "A negative frequency is an imaginary one.", "Wavevectors q are in the reciprocal axes of the conventional cell. After ≡ comes the shortest equivalent one.", "The remaining notes are on the crystal's structure and ground state.", "The gap in r²SCAN is typically 20 to 30% too narrow, by our tests."], "caution": "Some of these results are doubtful; see the notes after them.", "values": {"has_imaginary_modes": true, "most_imaginary_frequency_cm-1": -83, "most_imaginary_at": "Γ", "highest_frequency_cm-1": 991, "optical_frequencies_at_gamma_cm-1": [-83, 77, 120, 130, 135, 143, 145, 156, 167, 210, 240, 249, 273, 283, 291, 320, 327, 337, 425, 436, 438, 530, 569, 574, 596, 772, 960], "highest_longitudinal_frequency_at_gamma_cm-1": 991, "frequencies_at_zone_boundary_cm-1": {"q = (0, 1/2, 1/2)": [-27, 94, 103, 109, 119, 125, 127, 133, 148, 184, 217, 231, 242, 253, 260, 297, 307, 319, 335, 342, 395, 405, 449, 457, 546, 548, 559, 644, 918, 922], "q = (1/2, 0, 1/2)": [77, 77, 98, 98, 115, 115, 144, 144, 181, 181, 209, 209, 234, 234, 264, 264, 295, 295, 360, 360, 389, 389, 449, 449, 559, 559, 623, 623, 930, 930], "q = (0, 0, 1) ≡ (1, 0, 0)": [82, 89, 105, 107, 109, 129, 132, 135, 151, 191, 203, 243, 246, 270, 293, 312, 315, 324, 341, 341, 354, 391, 449, 479, 521, 539, 556, 768, 795, 955], "q = (1/2, 1/2, 0)": [86, 89, 97, 101, 115, 116, 138, 155, 164, 182, 211, 214, 236, 237, 266, 274, 288, 294, 364, 365, 378, 399, 422, 458, 558, 582, 592, 766, 780, 980]}, "dispersion_cm-1": {"(ζ, 0, 0)": {"ζ = 0": [-82, 0, 0, 0, 77, 120, 133, 135, 143, 145, 159, 167, 240, 249, 273, 283, 291, 320, 327, 337, 408, 436, 438, 455, 530, 574, 596, 768, 772, 960], "ζ = 1/2*": [78, 80, 87, 120, 121, 122, 140, 145, 146, 168, 171, 206, 255, 259, 274, 282, 308, 309, 323, 334, 394, 415, 445, 461, 539, 582, 582, 774, 791, 965], "ζ = 1": [82, 89, 105, 107, 109, 129, 132, 135, 151, 191, 203, 243, 246, 270, 293, 312, 315, 324, 341, 341, 354, 391, 449, 479, 521, 539, 556, 768, 795, 955]}, "(0, ζ, 0)": {"ζ = 0": [-83, 0, 0, 0, 77, 130, 135, 143, 145, 155, 156, 167, 210, 247, 249, 273, 290, 291, 320, 337, 398, 425, 438, 464, 564, 569, 574, 768, 772, 991], "ζ = 1/2*": [72, 85, 98, 114, 120, 126, 133, 144, 154, 161, 170, 192, 229, 258, 275, 283, 304, 313, 323, 329, 393, 404, 444, 453, 549, 571, 576, 763, 771, 977], "ζ = 1": [82, 89, 105, 107, 109, 129, 132, 135, 151, 191, 203, 243, 246, 270, 293, 312, 315, 324, 341, 341, 354, 391, 449, 479, 521, 539, 556, 768, 795, 955]}, "(0, 0, ζ)": {"ζ = 0": [-83, 0, 0, 0, 77, 120, 130, 135, 143, 150, 156, 184, 210, 240, 252, 273, 283, 296, 327, 337, 425, 434, 436, 438, 530, 569, 591, 596, 915, 960], "ζ = 1/2*": [54, 77, 95, 104, 117, 125, 132, 152, 158, 167, 183, 211, 223, 237, 271, 275, 300, 309, 329, 343, 396, 399, 448, 462, 545, 554, 566, 644, 917, 933], "ζ = 1": [82, 89, 105, 107, 109, 129, 132, 135, 151, 191, 203, 243, 246, 270, 293, 312, 315, 324, 341, 341, 354, 391, 449, 479, 521, 539, 556, 768, 795, 955]}}, "density_of_states": {"bin_width_cm-1": 50, "percent_of_modes": [1, 8, 17, 10, 10, 9, 10, 6, 6, 3, 2, 7, 1, 1, 1, 1, 1, 1, 2, 2], "percent_imaginary": 0.3}, "mean_frequency_cm-1": null, "zero_point_energy_meV_per_atom": null, "vibrational_entropy_J_per_K_mol_atoms": null, "isochoric_heat_capacity_J_per_K_mol_atoms": null}, "structure": {"cell": {"a": 7.995, "b": 5.768, "c": 5.832}, "sites": [["Sr", "4a", 0, 0, 0], ["Nb", "4b", 0.25, 0.0134, 0.5003], ["O", "4a", 0, 0, 0.4517], ["O", "4b", 0.25, 0.7204, 0.6688], ["N", "4b", 0.25, 0.2218, 0.7397]], "relaxed_in": "r²SCAN", "starting_structure": "a calculated one from the Open Quantum Materials Database"}, "ground_state": {"method": "r²SCAN", "program": "our DFT code", "energy_above_hull_meV_per_atom": 0, "magnetic_order": "none"}, "notes_on_the_results": {"notes": ["There are imaginary modes at 2 of the 5 wavevectors that were calculated. The lowest calculated mode is 83i cm⁻¹ at Γ. It has 70% of its kinetic energy on O, 18% on N and 11% on Sr. O moves furthest. So the crystal would distort at 0 K, unless zero-point motion prevents it. Heat can make such a structure stable, which harmonic phonons can't show.", "The sums over the modes don't count as values, since they need every mode to be real. With every imaginary mode, which is 0.3% of all, taken as a real one of the same size, the sums over the zone give a mean frequency of 328 cm⁻¹, a zero-point energy of 60.9 meV per atom, and at 298 K an entropy of 22.5 and a heat capacity of 19.8 J/(K·mol of atoms). The lowest gap in the spectrum runs from 479 to 521 cm⁻¹."]}, "run_times": {"this_property": ["Our DFT code, r²SCAN single point, 21 runs (10 atoms, 6×6×6 k-mesh): 14 to 33 s each on 4 vCPUs (AMD EPYC), summing to 8.6 min.", "Our DFT code, r²SCAN single point, 58 runs (20 atoms, 108 k-points): 11 to 19 s each on 16 vCPUs (AMD EPYC), summing to 15 min.", "Our DFT code, r²SCAN DFPT permittivity and Born charges with their ground state (10 atoms, 5×5×5 k-mesh, further k-points of its own for the field's response): 20 s on 16 vCPUs (AMD EPYC).", "phonopy, phonon spectrum and thermal properties from given force constants (10 atoms): 5 s on 4 vCPUs (AMD EPYC).", "phonopy, phonon density of states from given force constants (10 atoms): 3 s on 4 vCPUs (AMD EPYC).", "phonopy, phonon dispersion from given force constants (10 atoms): 2 s on 4 vCPUs (AMD EPYC).", "Together these used 4.6 vCPU-hours."]}}